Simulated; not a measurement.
{"formula": "CrTa2Se6", "space_group": "C2/m", "property": "magnetic ground state among collinear orders", "method": {"name": "r²SCAN+rVV10", "program": "dft", "known_error": "On metals of V to Ni other than oxides and halides in our tests, it told rightly whether a magnet has a net moment or is an antiferromagnet in 82 of 96, made strong magnets' net moments 14% too large on average, and gave moments to 13 of 22 that have no magnetic order. Its competing phases and elements may have used one too. Put on one zero, their energies agreed within 0.13 meV per atom in nine of ten, but about one magnetic run in fifty ended in another state."}, "notes": ["The moments are spins alone, and a site's is that within a sphere whose radius is about 0.4 of its atom's shortest bond.", "A label such as Se3 counts that element's sites, in the structure's order.", "The values with spin–orbit coupling rest on a further run, with no atom moved and the spins started along c. All the others leave it out.", "Moments that are too large can reverse the polarisation's sign, as they do in iron.", "In our tests, without rVV10, r²SCAN made most magnetic metals' net moments too large, a few by over half. A weak moment can be several times too large, and even a large one may not be real.", "Without a U, r²SCAN+rVV10 can turn an insulating sulfide or selenide with moments into a metal, as r²SCAN did GaV₄S₈ in our tests, though most such metals had no gap in HSE06 either."], "caution": "Some of these results are doubtful; see the notes after them.", "values": {"magnetic_order": "ferromagnetic", "kind_of_order_is_decided_in_this_method": false, "net_moment_μB_per_formula_unit": 2.56, "magnetisation_T": 0.15, "site_moments_μB": {"Cr": 2.71, "Ta": -0.06, "Se3": -0.04}, "spin_polarisation_at_fermi_level_percent": -49, "with_spin_orbit": {"sizes_of_spin_moments_μB": {"Cr": 2.71}, "net_spin_moment_μB_per_formula_unit": 2.63}, "without_it_on_the_same_k_points": {"sizes_of_spin_moments_μB": {"Cr": 2.71}, "net_spin_moment_μB_per_formula_unit": 2.64}, "list_of_orders": [{"order": "spins opposed in none of the Cr–Cr pairs at 3.52 Å, all at 7.59 Å and all at 8.26 Å", "energy_meV_per_magnetic_atom": -1.9}, {"order": "parallel spins", "energy_meV_per_magnetic_atom": 0}, {"order": "spins opposed in none of the Cr–Cr pairs at 3.52 Å, half at 7.59 Å and none at 8.26 Å", "energy_meV_per_magnetic_atom": 12.9}, {"order": "spins opposed in half of the Cr–Cr pairs at 3.52 Å, all at 7.59 Å and 3/4 at 8.26 Å", "energy_meV_per_magnetic_atom": 19.5}, {"order": "spins opposed in all of the Cr–Cr pairs at 3.52 Å, none at 7.59 Å and half at 8.26 Å", "energy_meV_per_magnetic_atom": 38}]}, "structure": {"cell": {"a": 16.171, "b": 3.521, "c": 7.575, "beta": 108.74}, "sites": [["Cr", "2a", 0, 0, 0], ["Ta", "4i", 0.341, 0, 0.6736], ["Se", "4i", 0.1646, 0, 0.082], ["Se", "4i", 0.1677, 0, 0.5831], ["Se", "4i", 0.4962, 0, 0.2376]], "relaxed_in": "r²SCAN+rVV10", "starting_structure": "a calculated one from the Alexandria database"}, "ground_state": {"method": "r²SCAN+rVV10", "program": "dft", "energy_above_hull_meV_per_atom": 10}, "notes_on_the_results": {"notes": ["By their coarse meshes of k-points, the list's energies can be several meV off.", "The polarisation is averaged over about 0.1 eV, and is negative since it favours the minority spin.", "The magnetic order is undecided, since the lowest states are too close to rank with confidence. One of them has opposed spins and no net moment, and the values are for another.", "This is the lowest state found from 14 collinear starts. The list's distances and energies, per Cr, are from rougher runs with fewer k-points, on the structure relaxed from parallel spins. With the two compared states relaxed and with the full k-points, the best other state lies 0.7 meV per Cr higher. The list leaves out further states, from +22 up."]}}